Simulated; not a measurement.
{"formula": "Mg2Pd3Cu2", "space_group": "C2/m", "property": "orbital make-up of the electronic states", "method": {"name": "r²SCAN, with Löwdin's projections of the states", "program": "our DFT code", "known_error": "In our tests on 61 crystals, our DFT code and VASP agreed within 0.05 eV on a centre and 1 point on a share nine times in ten, but another choice of orbitals often changes a share by 10 to 60% of itself, and typically moves a centre by 0.1 eV, or by 0.3 for an early metal's d and 0.7 for a metal's p."}, "notes": ["Our DFT code projects the states on free atoms' orbitals, made orthogonal by Löwdin's method, and our own script averages over energy, so counts and shares are approximate.", "A shell's centre is the mean energy of the middle 80% of its filled states, over all its element's atoms, and its marks are the means around their 10% and 90% points. Its count includes its share of the bonds, so a formally empty shell has one too.", "Energies are from the Fermi level, and states are counted down to −12 eV. A shell may have gaps between its marks, so its centre is a mean and needn't be a level. Weight in a distant band can pull a mark far out, and the centre too.", "Densities of states are of both spins, and are converged to about 5%, except beside narrow peaks and in dips. Those at the Fermi level are averaged over about 0.1 eV, so beside a steep edge they take in its tail."], "caution": "Some of these results are doubtful; see the notes after them.", "structure": {"cell": {"a": 8.308, "b": 4.019, "c": 6.157, "beta": 100.29}, "sites": [["Mg", "4i", 0.2994, 0, 0.8416], ["Pd", "2a", 0, 0, 0], ["Pd", "4i", 0.4081, 0, 0.2947], ["Cu", "4i", 0.1283, 0, 0.4296]], "relaxed_in": "r²SCAN", "starting_structure": "a calculated one from the Alexandria database"}, "values": {"filled_shells": {"Pd 4d": {"electrons_per_atom": 9.6, "centre_eV": -3.01, "lower_mark_eV": -4.6, "upper_mark_eV": -1.4}, "Cu 3d": {"electrons_per_atom": 9.8, "centre_eV": -2.66, "lower_mark_eV": -4.1, "upper_mark_eV": -1.6}}, "states_at_the_fermi_level_per_eV_per_atom": 0.34, "mean_states_per_eV_per_atom_in_ranges_from_the_fermi_level": {"−1.5 to 0 eV": 0.59, "−0.3 to 0 eV": 0.36, "0 to 0.3 eV": 0.34, "0 to 1.5 eV": 0.29}, "shares_at_the_fermi_level_percent": {"Pd 4d": 29, "Cu 3d": 9, "the rest": 62}, "states_at_the_fermi_level_per_eV_per_atom_of_its_element": {"Pd 4d": 0.23, "Cu 3d": 0.11}}, "ground_state": {"method": "r²SCAN", "program": "our DFT code", "energy_above_hull_meV_per_atom": 74, "magnetic_order": "none"}, "notes_on_the_results": {"notes": ["Within 1.5 eV of the Fermi level the density of states, per eV and atom and averaged over about 0.1 eV, is highest (1.76) at the lower end of that range. Within 1.5 eV of the Fermi level it is lowest (0.25) at +1.45 eV.", "The rest of the states lies in shells that aren't named, such as most elements' outer s, or in no orbital, as between the atoms. At the Fermi level it is so large that the named shells are a poor description. Most metals' empty p shells aren't projected on, so their neighbours' counts and shares take in part of that weight."]}, "run_times": {"this_property": ["Our DFT code, r²SCAN single point with density of states (7 atoms, 600 k-points, 3,564-point k-mesh for the density of states): 30 s on 16 vCPUs (AMD EPYC)."]}}